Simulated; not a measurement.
{"series": "Core levels after adsorption of MoF6 on wurtzite ZnO(10-10)", "what_changes": "how the surface is ended", "about": "These values are gathered from the members' own records, and the series may have further members that aren't given here. A pair of members is compared in the methods that have both. The methods disagree on it if two put it in opposite orders, each by more than any stated margin, and it's otherwise too close to tell if one is within that margin. Signs are counted likewise. A percentage is null where the mean size is within the margin. Agreement between methods doesn't show that they're right.", "quantities": [{"quantity": "Mo 3d5/2 binding energy from the clean face's vacuum level, in eV", "methods_and_checks": ["Plane-wave PAW DFT in VASP 6.6.1, as the difference of total energies with and without a core hole, corrected on a surface for the hole's periodic images. Each functional takes the same structure, which r²SCAN+rVV10 in our DFT code relaxed, mostly from a learned potential's proposal. Each element's binding energies are tied to one measured line, so the functionals' agreement on their size shows little, and it's their changes between members that test them. The runs have a frozen core, and on our test molecules r²SCAN's 2p shifts of Al, Si, P and S were on average 6 to 7% larger than all-electron PySCF's, by up to 0.6 eV, and some metals' were off by as large a share or more. A small shift whose initial- and final-state parts nearly cancel can be off by a larger one. A member with unlike atoms of an element gives the sort that its note names. Unless the quantity names an element, that atom can be of another element from one member to the next, as the one that binds comes first. Outside metals each face has its own zero, its vacuum level, so a change of binding energy between faces includes that of their potentials, and spectra wouldn't show it as it stands. Members can differ in their site and coverage, and their own records have the known errors."], "members": [{"member": "bare wurtzite ZnO(10-10)", "note": "3d5/2 of Mo in MoF6, bonded to 6 F, and to O of the surface; its own record has a doubt; its sort is unchecked against measurements. Its energy was slow to settle, probably as electrons drifted into a level that the hole pulls down, so every functional's value may include some or all of that transfer. Its values, but for PBEsol's, are from a second start, which stops sooner, with less transfer of electrons, and where a transfer is real the first may be the better.", "r²SCAN": 239.05, "HSE06": 240.34, "PBEsol": 238.41}, {"member": "fluorinated wurtzite ZnO(10-10), with 11.9 F per nm²", "note": "3d5/2 of Mo in MoF6, bonded to 6 F, and to O of the surface; its own record has a doubt; its sort is unchecked against measurements. Its energy was slow to settle, probably as electrons drifted into a level that the hole pulls down, so every functional's value may include some or all of that transfer. Its values, but for PBEsol's, are from a second start, which stops sooner, with less transfer of electrons, and where a transfer is real the first may be the better.", "HSE06": 242.3, "PBEsol": 240.3}]}, {"quantity": "shift from free MoF6's Mo bonded to 6 F, in eV", "methods_and_checks": ["Plane-wave PAW DFT in VASP 6.6.1, as the difference of total energies with and without a core hole, corrected on a surface for the hole's periodic images. Each functional takes the same structure, which r²SCAN+rVV10 in our DFT code relaxed, mostly from a learned potential's proposal. Each element's binding energies are tied to one measured line, so the functionals' agreement on their size shows little, and it's their changes between members that test them. The runs have a frozen core, and on our test molecules r²SCAN's 2p shifts of Al, Si, P and S were on average 6 to 7% larger than all-electron PySCF's, by up to 0.6 eV, and some metals' were off by as large a share or more. A small shift whose initial- and final-state parts nearly cancel can be off by a larger one. A member with unlike atoms of an element gives the sort that its note names. Unless the quantity names an element, that atom can be of another element from one member to the next, as the one that binds comes first. Outside metals each face has its own zero, its vacuum level, so a change of binding energy between faces includes that of their potentials, and spectra wouldn't show it as it stands. Members can differ in their site and coverage, and their own records have the known errors."], "members": [{"member": "bare wurtzite ZnO(10-10)", "note": "3d5/2 of Mo in MoF6, bonded to 6 F, and to O of the surface; counted from free MoF6's Mo bonded to 6 F; its own record has a doubt; its sort is unchecked against measurements. Its energy was slow to settle, probably as electrons drifted into a level that the hole pulls down, so every functional's value may include some or all of that transfer. Its values, but for PBEsol's, are from a second start, which stops sooner, with less transfer of electrons, and where a transfer is real the first may be the better.", "r²SCAN": -4.62, "HSE06": -4.49, "PBEsol": -4.5}, {"member": "fluorinated wurtzite ZnO(10-10), with 11.9 F per nm²", "note": "3d5/2 of Mo in MoF6, bonded to 6 F, and to O of the surface; counted from free MoF6's Mo bonded to 6 F; its own record has a doubt; its sort is unchecked against measurements. Its energy was slow to settle, probably as electrons drifted into a level that the hole pulls down, so every functional's value may include some or all of that transfer. Its values, but for PBEsol's, are from a second start, which stops sooner, with less transfer of electrons, and where a transfer is real the first may be the better.", "HSE06": -2.52, "PBEsol": -2.61}]}, {"quantity": "F 1s binding energy from the clean face's vacuum level, in eV", "methods_and_checks": ["Plane-wave PAW DFT in VASP 6.6.1, as the difference of total energies with and without a core hole, corrected on a surface for the hole's periodic images. Each functional takes the same structure, which r²SCAN+rVV10 in our DFT code relaxed, mostly from a learned potential's proposal. Each element's binding energies are tied to one measured line, so the functionals' agreement on their size shows little, and it's their changes between members that test them. The runs have a frozen core, and on our test molecules r²SCAN's 2p shifts of Al, Si, P and S were on average 6 to 7% larger than all-electron PySCF's, by up to 0.6 eV, and some metals' were off by as large a share or more. A small shift whose initial- and final-state parts nearly cancel can be off by a larger one. A member with unlike atoms of an element gives the sort that its note names. Unless the quantity names an element, that atom can be of another element from one member to the next, as the one that binds comes first. Outside metals each face has its own zero, its vacuum level, so a change of binding energy between faces includes that of their potentials, and spectra wouldn't show it as it stands. Members can differ in their site and coverage, and their own records have the known errors."], "members": [{"member": "bare wurtzite ZnO(10-10)", "note": "1s of F in MoF6, bonded to Mo, and to Zn of the surface; its sort is unchecked against measurements", "r²SCAN": 689.76, "HSE06": 689.86, "PBEsol": 689.68}, {"member": "fluorinated wurtzite ZnO(10-10), with 11.9 F per nm²", "note": "1s of F in MoF6, bonded to Mo, and to 2 Zn of the surface; its own record has a doubt; its sort is unchecked against measurements", "r²SCAN": 692.24, "HSE06": 692.36, "PBEsol": 691.99}], "agreement": {"margin": 0.1, "all methods": {"on_each_member's_sign": {"agree": 2, "disagree": 0}, "on_each_pair's_order": {"agree": 1, "disagree": 0}}, "HSE06 against r²SCAN": {"on_each_member's_sign": {"agree": 2, "disagree": 0}, "on_each_pair's_order": {"agree": 1, "disagree": 0}, "mean_difference": 0.11, "mean_absolute_difference_as_percent_of_the_mean_size": 0.0, "mean_absolute_difference_in_changes_between_members_as_percent_of_their_mean_size": 0.8}, "PBEsol against r²SCAN": {"on_each_member's_sign": {"agree": 2, "disagree": 0}, "on_each_pair's_order": {"agree": 1, "disagree": 0}, "mean_difference": -0.165, "mean_absolute_difference_as_percent_of_the_mean_size": 0.0, "mean_absolute_difference_in_changes_between_members_as_percent_of_their_mean_size": 6.9}}}, {"quantity": "shift from free MoF6's F bonded to Mo, in eV", "methods_and_checks": ["Plane-wave PAW DFT in VASP 6.6.1, as the difference of total energies with and without a core hole, corrected on a surface for the hole's periodic images. Each functional takes the same structure, which r²SCAN+rVV10 in our DFT code relaxed, mostly from a learned potential's proposal. Each element's binding energies are tied to one measured line, so the functionals' agreement on their size shows little, and it's their changes between members that test them. The runs have a frozen core, and on our test molecules r²SCAN's 2p shifts of Al, Si, P and S were on average 6 to 7% larger than all-electron PySCF's, by up to 0.6 eV, and some metals' were off by as large a share or more. A small shift whose initial- and final-state parts nearly cancel can be off by a larger one. A member with unlike atoms of an element gives the sort that its note names. Unless the quantity names an element, that atom can be of another element from one member to the next, as the one that binds comes first. Outside metals each face has its own zero, its vacuum level, so a change of binding energy between faces includes that of their potentials, and spectra wouldn't show it as it stands. Members can differ in their site and coverage, and their own records have the known errors."], "members": [{"member": "bare wurtzite ZnO(10-10)", "note": "1s of F in MoF6, bonded to Mo, and to Zn of the surface; counted from free MoF6's F bonded to Mo; its sort is unchecked against measurements", "r²SCAN": -3.39, "HSE06": -3.35, "PBEsol": -3.41}, {"member": "fluorinated wurtzite ZnO(10-10), with 11.9 F per nm²", "note": "1s of F in MoF6, bonded to Mo, and to 2 Zn of the surface; counted from free MoF6's F bonded to Mo; its own record has a doubt; its sort is unchecked against measurements", "r²SCAN": -0.9, "HSE06": -0.85, "PBEsol": -1.1}], "agreement": {"margin": 0.1, "all methods": {"on_each_member's_sign": {"agree": 2, "disagree": 0}, "on_each_pair's_order": {"agree": 1, "disagree": 0}}, "HSE06 against r²SCAN": {"on_each_member's_sign": {"agree": 2, "disagree": 0}, "on_each_pair's_order": {"agree": 1, "disagree": 0}, "mean_difference": 0.045, "mean_absolute_difference_as_percent_of_the_mean_size": 2.1, "mean_absolute_difference_in_changes_between_members_as_percent_of_their_mean_size": 0.4}, "PBEsol against r²SCAN": {"on_each_member's_sign": {"agree": 2, "disagree": 0}, "on_each_pair's_order": {"agree": 1, "disagree": 0}, "mean_difference": -0.11, "mean_absolute_difference_as_percent_of_the_mean_size": 5.1, "mean_absolute_difference_in_changes_between_members_as_percent_of_their_mean_size": 7.2}}}, {"quantity": "shift from the substrate's own line, of a surface atom that the species has changed, in eV", "methods_and_checks": ["Plane-wave PAW DFT in VASP 6.6.1, as the difference of total energies with and without a core hole, corrected on a surface for the hole's periodic images. Each functional takes the same structure, which r²SCAN+rVV10 in our DFT code relaxed, mostly from a learned potential's proposal. Each element's binding energies are tied to one measured line, so the functionals' agreement on their size shows little, and it's their changes between members that test them. The runs have a frozen core, and on our test molecules r²SCAN's 2p shifts of Al, Si, P and S were on average 6 to 7% larger than all-electron PySCF's, by up to 0.6 eV, and some metals' were off by as large a share or more. A small shift whose initial- and final-state parts nearly cancel can be off by a larger one. A member with unlike atoms of an element gives the sort that its note names. Unless the quantity names an element, that atom can be of another element from one member to the next, as the one that binds comes first. Outside metals each face has its own zero, its vacuum level, so a change of binding energy between faces includes that of their potentials, and spectra wouldn't show it as it stands. Members can differ in their site and coverage, and their own records have the known errors."], "members": [{"member": "bare wurtzite ZnO(10-10)", "note": "2p3/2 of surface Zn bonded to 3 O, and to F of the species; its sort is unchecked against measurements", "r²SCAN": 0.76, "HSE06": 0.85, "PBEsol": 0.68}, {"member": "fluorinated wurtzite ZnO(10-10), with 11.9 F per nm²", "note": "2p3/2 of surface Zn bonded to 2 O and F, and to F of the species; its own record has a doubt; its sort is unchecked against measurements", "r²SCAN": 0.93, "HSE06": 0.99, "PBEsol": 0.82}], "agreement": {"margin": 0.1, "all methods": {"on_each_member's_sign": {"agree": 2, "disagree": 0}, "on_each_pair's_order": {"agree": 1, "disagree": 0}}, "HSE06 against r²SCAN": {"on_each_member's_sign": {"agree": 2, "disagree": 0}, "on_each_pair's_order": {"agree": 1, "disagree": 0}, "mean_difference": 0.075, "mean_absolute_difference_as_percent_of_the_mean_size": 8.9, "mean_absolute_difference_in_changes_between_members_as_percent_of_their_mean_size": 17.6}, "PBEsol against r²SCAN": {"on_each_member's_sign": {"agree": 2, "disagree": 0}, "on_each_pair's_order": {"agree": 1, "disagree": 0}, "mean_difference": -0.095, "mean_absolute_difference_as_percent_of_the_mean_size": 11.2, "mean_absolute_difference_in_changes_between_members_as_percent_of_their_mean_size": 17.6}}}]}